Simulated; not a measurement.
{"formula": "Ba2OsH6", "space_group": "Fm-3m", "property": "band gap", "method": {"name": "HSE06, without phonons or spin–orbit coupling, but for the values that name the coupling", "program": "dft"}, "notes": ["If this gap lies between the filled and the empty d levels of Os, excitations within that shell can absorb light far below it.", "The change that spin–orbit coupling makes to the gap is from HSE06 made self-consistent with it."], "structure": {"cell": {"a": 8.056}, "sites": [["Ba", "8c", 0.25, 0.25, 0.25], ["Os", "4a", 0, 0, 0], ["H", "24e", 0.215, 0, 0]], "relaxed_in": "r²SCAN", "starting_structure": "a calculated one from the Materials Project"}, "values": {"band_gap_eV": 3.1, "gap_type": "indirect", "valence_top_at": "Γ", "conduction_bottom_at": "W", "least_direct_gap_eV": 3.38, "least_direct_gap_at": "W", "band_gap_with_spin_orbit_eV": 2.82, "least_direct_gap_with_spin_orbit_eV": 3.12}, "ground_state": {"method": "r²SCAN", "program": "dft", "energy_above_hull_meV_per_atom": 0, "band_gap_eV": 2.25, "band_gap_with_spin_orbit_eV": 2.01, "magnetic_order": "none"}, "notes_on_the_results": {"on_the_method": {"known_error": "In our tests on 13 compounds of Ru, Rh or Os without moments, to which it gave under 2.3 eV, HSE06's gap was always wider than the measured one, by 0.35 eV on average."}}, "run_times": {"this_property": ["HSE06 single point (9 atoms, 4×4×4 k-mesh): 7 s on 16 vCPUs (AMD EPYC).", "HSE06 single point with band energies (9 atoms, 3×3×3 k-mesh, bands at 2 k-points): 8 s on 16 vCPUs (AMD EPYC).", "HSE06+SOC single point with band energies (9 atoms, 3×3×3 k-mesh, bands at 2 k-points): 21 s on 16 vCPUs (AMD EPYC).", "Together these used 9.6 vCPU-minutes."]}}